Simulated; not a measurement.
{"formula": "NiSe4", "space_group": "P2_1/c", "property": "plasma frequency and Fermi velocity", "method": {"name": "r²SCAN+rVV10", "program": "The DFT code and BoltzTraP2 26.3.1", "known_error": "In our tests on 28 metals, its plasma frequencies missed the measured ones by 13% in the median and were mostly too high, most of all in the magnets Fe and FeSn, at 1.7 and 2.6 times the measured."}, "notes": ["BoltzTraP2 interpolated the bands from 700 irreducible k-points. The sums over the Fermi surface are at 300 K, without spin–orbit coupling. The plasma frequency is Drude's, unscreened. All electrons are taken to have one mean free path λ, which isn't calculated. Correlations that make electrons heavier are left out.", "These are the figures of the magnetic order that is given, and can change much with that order.", "The remaining notes are on the crystal's structure and ground state.", "Without a U, r²SCAN+rVV10 can turn an insulating sulfide or selenide with moments into a metal, as r²SCAN did GaV₄S₈ in our tests, though most such metals had no gap in HSE06 either."], "caution": "The crystal's structure or ground state is in some doubt; see the notes after the results.", "values": {"plasma_frequency_eV": 2.57, "rms_fermi_velocity_1e5_m_per_s": 3.3, "resistivity_times_mean_free_path_1e-16_ohm_m2": 26.7, "lowest_plasma_frequency_eV": 1.63, "highest_plasma_frequency_eV": 3.08, "resistivity_times_mean_free_path_along_best_axis_1e-16_ohm_m2": 18.6, "resistivity_times_mean_free_path_along_worst_axis_1e-16_ohm_m2": 58.0, "spin_polarisation_of_current_percent": 30}, "structure": {"cell": {"a": 6.447, "b": 4.896, "c": 6.776, "beta": 92}, "sites": [["Ni", "2a", 0, 0, 0], ["Se", "4e", 0.1866, 0.1835, 0.7246], ["Se", "4e", 0.2805, 0.6867, 0.0348]], "relaxed_in": "r²SCAN+rVV10", "starting_structure": "a calculated one from the Alexandria database"}, "ground_state": {"method": "r²SCAN+rVV10", "program": "dft", "energy_above_hull_meV_per_atom": 77, "magnetic_order": "ferromagnetic"}, "notes_on_the_results": {"notes": ["The plasma frequency is 3.08 eV along b, 2.77 at 7° from the normal to the ab plane and 1.63 at 7° from a, with a root mean square of 2.57.", "The resistivity times λ is 18.6 × 10⁻¹⁶ Ω m² along b, 24.1 at 8° from the normal to the ab plane and 58.0 at 8° from a, with a harmonic mean of 26.7.", "The mean plasma frequency is 2.07 eV for the majority spin and 1.52 eV for the minority spin, which add in squares. In these sums the two spins have 0.31 and 0.19 states per eV and atom, with root-mean-square velocities of 3.38 and 3.16 × 10⁵ m/s. With one relaxation time, the current's spin polarisation is 30%, in favour of the majority spin.", "The remaining notes are on the crystal's structure and ground state.", "DFT often gives a metal weak moments that the real one lacks, so this one's may not be real."]}, "run_times": {"this_property": ["r²SCAN+rVV10 single point with band energies, 5 runs (10 atoms, 512 k-points, spin-polarised): from 34 s (bands at 275 k-points) to 84 s (bands at 320 k-points) on 16 vCPUs, summing to 5.0 min.", "BoltzTraP2, band interpolation and Boltzmann transport, 3 runs (10 atoms, 10 bands): from 4 s (104 irreducible k-points) to 7 s (700 irreducible k-points) on 4 vCPUs (AMD EPYC), summing to 15 s.", "Together these used 82 vCPU-minutes."]}}